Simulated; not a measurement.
{"formula": "EuSn2Br6", "space_group": "R-3m", "property": "magnetic ordering temperature, exchange couplings and magnons", "method": {"name": "r²SCAN+U (U = 5.4 eV on Eu) linear response, with a classical Monte Carlo", "program": "The DFT code and UppASD 6.0.2"}, "notes": ["These values belong to the calculated collinear order, which may well not be the real one, and another order would have others.", "The spins are turned slightly, with all the electrons free to relax, and the energy is mapped on E = −Σ J e·e over pairs of unit vectors, so a positive J favours parallel spins.", "The Curie–Weiss temperature is much rougher than an ordering temperature, and can have the wrong sign where couplings compete.", "A coupling's neighbours are the number of such pairs that an atom of its first site has, on average.", "The values leave out spin–orbit coupling.", "The remaining notes are on the crystal's structure and ground state.", "r²SCAN can make the volume of a compound of divalent Eu 5% too small."], "caution": "Some of these results are doubtful; see the notes after them.", "structure": {"cell": {"a": 4.368, "c": 55.989}, "sites": [["Eu", "3a", 0, 0, 0], ["Sn", "6c", 0, 0, 0.4446], ["Br", "6c", 0, 0, 0.0821], ["Br", "6c", 0, 0, 0.193], ["Br", "6c", 0, 0, 0.3044]], "relaxed_in": "r²SCAN+rVV10", "starting_structure": "a calculated one, made by putting other elements into a structure from the Materials Project or the Crystallography Open Database and relaxing it with the learned potential PET-OMat"}, "values": {"curie_temperature_K": 3.2, "mean_field_temperature_K": 6.6, "curie_weiss_temperature_K": 6.6, "model_keeps_the_order": true, "magnon_bandwidth_meV": 0.73, "mean_spins_with_what_they_induce_μB": {"Eu": 7.0}, "chief_couplings": [{"pair": "Eu–Eu", "distance_Å": 4.37, "neighbours": 6, "J_meV": 0.28}]}, "ground_state": {"method": "r²SCAN+rVV10", "program": "dft", "energy_above_hull_meV_per_atom": 58, "magnetic_order": "ferromagnetic", "kind_of_order_is_decided_in_this_method": false}, "notes_on_the_results": {"notes": ["Europium's couplings are weak, so they can be sensitive to the PAW data, to the U, and to the orbitals on which that acts, which here are orthogonalised pseudo-atomic ones.", "In this calculation it is an insulator.", "All of one atom's couplings add up to: Eu +1.70 meV. The model fades them out between 7 and 14 Å, and each sum is of the faded ones, though the chief couplings are given whole.", "In the model this order is stable against every small turn, so no spiral, canting or other order lies lower.", "In one direction its order has next to no stiffness, since its layers or chains are hardly coupled or since couplings cancel, and a lone layer or chain of such spins never quite orders. So the Monte Carlo's figure is only an estimate: the temperature at which the order spreads across the finite sample that was simulated, or across one of its layers. Whether and where the real crystal orders would depend on its anisotropy and on quantum fluctuations, which are left out.", "The magnons are from linear spin-wave theory without anisotropy, and some spins twist almost freely, at least in one direction, so no stiffness is given for the long waves.", "The response is on a k-mesh of 100 points, with a smearing of 0.05 eV.", "The remaining notes are on the crystal's structure and ground state.", "The magnetic order is undecided, since the lowest states are too close to rank with confidence.", "r²SCAN puts europium's filled 4f states too high, which often closes a gap, and then makes its magnetic order unreliable. In that functional the crystal's electrons nearly fill whole bands, so the real one may well be a semiconductor.", "r²SCAN+rVV10 can choose the wrong magnetic order in a metal."]}, "run_times": {"this_property": ["r²SCAN+U single point (9 atoms, 64 k-points, spin-polarised, light settings): 13 s on 4 vCPUs (Intel Xeon).", "r²SCAN+U single point with exchange couplings (9 atoms, 100 k-points, spin-polarised): 7.7 min on 4 vCPUs (Intel Xeon).", "UppASD, classical Heisenberg Monte Carlo temperature scan with the model's ground state and spin waves (1 spin and 18 couplings per cell, supercells of some thousands of spins): 3.2 min on 2 vCPUs (AMD EPYC).", "Together these used 38 vCPU-minutes."]}}